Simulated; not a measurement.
{"formula": "BaBi2SnS6", "space_group": "R3", "property": "refractive index and optical absorption", "method": {"name": "r²SCAN with spin–orbit coupling, by independent particles, with the shift that would give HSE06's gap without the coupling, and without excitons, local fields or phonons", "program": "dft", "known_error": "In our tests it missed 15 measured gaps of compounds of Tl, Pb or Bi by 0.4 eV on average, mostly too low, and eight refractive indices were 4% too high."}, "notes": ["Each transition is smeared by 0.1 eV, which limits how well an onset is placed.", "The remaining notes are on the crystal's structure and ground state.", "Without spin–orbit coupling, the gap in r²SCAN+rVV10 of a compound of Pb, Bi or Po can be far wider than the real one, as it is in PbTe and Bi₂Te₃.", "With spin–orbit coupling a gap in r²SCAN+rVV10 is usually too narrow, so it needn't be nearer the real one than the gap without."], "caution": "Some of these results are doubtful; see the notes after them.", "values": {"refractive_index_at_long_wavelengths": 3.17, "electronic_permittivity": 10.0, "refractive_index_at_589_nm": 3.74, "refractive_index_at_589_nm_by_polarisation": {"across c": 3.65, "along c": 3.91}, "birefringence_at_long_wavelengths": 0.019, "birefringence_at_589_nm": 0.259, "abbe_number": null, "onset_of_direct_absorption_at_1_per_μm_eV": 1.39, "onset_above_band_gap_eV": 0.23, "onset_of_direct_absorption_at_10_per_μm_eV": 1.78, "direct_absorption_at_589_nm_per_μm": 22, "efficiency_of_an_ideal_solar_cell_0.5_μm_thick_by_direct_absorption_percent": 25.9}, "structure": {"cell": {"a": 7.082, "c": 18.831}, "sites": [["Ba", "3a", 0, 0, 0], ["Bi", "3a", 0, 0, 0.2113], ["Bi", "3a", 0, 0, 0.7272], ["Sn", "3a", 0, 0, 0.5274], ["S", "9b", 0.0311, 0.3449, 0.1231], ["S", "9b", 0.0894, 0.7219, 0.2843]], "relaxed_in": "r²SCAN+rVV10", "starting_structure": "a calculated one from the Alexandria database"}, "ground_state": {"method": "r²SCAN+rVV10", "program": "dft", "energy_above_hull_meV_per_atom": 112, "magnetic_order": "none"}, "notes_on_the_results": {"notes": ["Every transition is moved up by 0.40 eV, which without the coupling would make the least direct gap 1.94 eV, as in HSE06. The coupling narrows r²SCAN's least direct gap by 0.55 eV, to 0.99 eV, which the shift makes 1.39 eV. It narrows r²SCAN's band gap by 0.28 eV, and the same change turns the 1.44 eV in HSE06 into 1.16 eV.", "The absorption at 589 nm is rough: near that height above the edge, a sum on this k-mesh without the coupling is up to 20% off the converged absorption. The absorption that is given below without the coupling is the converged one.", "Up to 8 eV, the mean ε₂, smoothed by 0.1 eV, has peaks of 11 at 3.3 eV and 8.5 at 5.7 eV.", "Light of 589 nm lies above the direct gap, so the index there is the real part of a complex one, which we haven't tested and which can change fast with the wavelength. The mean index doesn't rise from 656 nm to 486, where it is 3.88 and 3.36, so it has no Abbe number.", "Sunlight (AM1.5G) offers 41.9 mA/cm² above the band gap of 1.16 eV, of which a film 500 nm thick on a mirror, with no reflection at its front, absorbs 32.7 by direct transitions. With only the radiative loss of a perfect absorber with that gap, a film's efficiency would be 25.9%.", "Without the coupling, by the same functional and shift, absorption would reach 1 per μm at 1.94 eV, which is 0.50 eV above its band gap of 1.44 eV; at 589 nm the absorption would be 10 per μm and the index 3.80; a film's efficiency would be 16.4%.", "HSE06's own gap with the coupling is 1.03 eV, where this spectrum takes 1.16."]}, "run_times": {"this_property": ["r²SCAN single point, 2 runs (10 atoms): 9 s (50 k-points) and 14 s (162 k-points) on 4 vCPUs (AMD EPYC).", "r²SCAN single point with band energies, 3 runs (10 atoms, 50 k-points): from 16 s (bands at 30 k-points) to 18 s (bands at 40 k-points) on 4 vCPUs, summing to 52 s.", "HSE06 single point with band energies (10 atoms, 4×4×4 k-mesh, bands at 3 k-points): 32 s on 16 vCPUs (AMD EPYC).", "r²SCAN+SOC single point with band energies (10 atoms, 50 k-points, with a search for the band edges over many further k-points): 12 s on 16 vCPUs (Intel Xeon).", "r²SCAN+SOC single point with independent-particle optics (10 atoms, 98 k-points, 2,646-point k-mesh for the optics, 200 bands): 9.9 min on 16 vCPUs (AMD EPYC).", "r²SCAN single point with independent-particle optics (10 atoms, 98 k-points, 2,646-point k-mesh for the optics, 100 bands): 90 s on 16 vCPUs (AMD EPYC).", "r²SCAN single point with independent-particle optics (10 atoms, 4×4×4 k-mesh, 100 bands, k·p interpolation between the k-points): 37 s on 4 vCPUs (AMD EPYC).", "Together these used 3.4 vCPU-hours."]}}